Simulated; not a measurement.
{"material": "AuSn₄ with Pd on 2 of 4 Au sites", "family": "alloyed compounds of solder joints and wire bonds", "design": {"compound": "AuSn4", "pad_additive": "Pd", "pad_percent": 50, "solder_additive": "none", "solder_percent": 10}, "formula": "AuPdSn8", "started_from": "a measured structure of the plain compound (Journal of the Less Common Metals, 1984; Crystallography Open Database 1510307)", "space_group_of_that_start": "Aea2", "method": "r²SCAN, at 0 K, with the cell and atoms relaxed and without spin–orbit coupling", "check_against_measurements": {"summary": "For plain compounds the change of volume passed its check against diffraction, where differences between two missed by 1.6 percentage points (root mean square, 106 crystals), or 2.1 for those of Fe and Co (19). So did an additive's effect on it in alloys without Fe or Co, missing by 0.8 in 10 series. The heat was compared with calorimetry on 52 crystals, and on 11 additions, whose effects it missed by 3.7 kJ for each mole of atoms, against a bar of 2.5, and the energy above rivals is unchecked.", "properties": {"change of volume": {"bar": "missed, with an error in an additive's effect of 1.01 percentage points in alloys with Fe or Co, the only ones that missed, against a bar of 1 and 1.7 for predicting no change", "least_change_taken_as_resolved": "2.2 percentage points"}, "heat of reaction": {"bar": "missed, with an error in a change of 11 kJ for each mole of atoms, against a bar of 8 and 27 for predicting no change", "least_change_taken_as_resolved": "11.1 kJ/mol of atoms"}}}, "warnings": "The compound is in the lowest of the ordered structures that were tried, which isn't always the one that is known, and it may form only when hot or under pressure. Most measured compounds of Cu, Ni, Fe and Co give out more heat than is calculated, so a positive heat needn't mean that one doesn't form. The rivals are the elements and a list of binary compounds, calculated in the same way, with no solid solutions or ternary compounds. Phonons aren't tested.", "volume_change_on_forming_from_the_solid_elements_percent": -2.05, "heat_of_formation_kJ_per_mole_of_atoms": -15.88, "energy_above_its_rivals_kJ_per_mole_of_atoms": 1.22, "rivals_lowest_mixture_by_shares_of_the_atoms": {"Sn": 0.4, "AuSn2": 0.3, "PdSn2": 0.3}, "largest_move_of_an_atom_on_relaxing_angstrom": 0.11, "largest_strain_of_the_cells_shape_percent": 0.1, "passes_the_test_of_stability": true, "test_of_stability": "On relaxing, no atom moves by over 0.6 Å and the cell's shape strains by at most 12%. The crystal also lies at most 5 kJ for each mole of atoms above its rivals, or, if the compound without additives already lies above its own rivals, at most 5 kJ more than that.", "volume_cubic_angstrom_per_atom": 24.778, "density_g_per_cm3": 8.398, "structure_before_relaxing": {"cell_angstrom": [[3.2596, -5.8563, 0.0], [3.2596, 5.8563, 0.0], [0.0, 0.0, 6.5151]], "symbols": ["Au", "Pd", "Sn", "Sn", "Sn", "Sn", "Sn", "Sn", "Sn", "Sn"], "fractional_positions": [[-0.0, 0.0, 0.0], [0.5, 0.5, 0.5], [0.5397, 0.7813, 0.8361], [0.2187, 0.4603, 0.1639], [0.0397, 0.2813, 0.6639], [0.7187, 0.9603, 0.3361], [0.4767, 0.1949, 0.8312], [0.8051, 0.5233, 0.1688], [0.9767, 0.6949, 0.6688], [0.3051, 0.0233, 0.3312]]}, "structure_after_relaxing": {"cell_angstrom": [[3.2584, -5.8512, -0.0], [3.2584, 5.8512, -0.0], [-0.0001, -0.0, 6.4981]], "symbols": ["Au", "Pd", "Sn", "Sn", "Sn", "Sn", "Sn", "Sn", "Sn", "Sn"], "fractional_positions": [[0.00804, -0.00804, 0.0], [0.50805, 0.49195, 0.5], [0.53972, 0.78222, 0.82793], [0.21778, 0.46028, 0.17207], [0.05396, 0.2916, 0.66038], [0.7084, 0.94604, 0.33962], [0.47636, 0.20169, 0.82793], [0.79831, 0.52364, 0.17207], [0.96213, 0.69234, 0.66037], [0.30766, 0.03787, 0.33963]]}, "additives_sites": "One ordered arrangement, the lowest that the learned potential PET-MAD found on relaxing candidates. It also gave the starting volume.", "unused_percentage": "Where the design's additive is \"none\", nothing is added, and the percentage beside it has no effect.", "run_times": ["search of arrangements with the learned potential PET-MAD (20 atoms): 44 s on 16 vCPUs (AMD EPYC).", "r²SCAN relaxation of the cell, 2 runs (10 atoms): 75 to 155 s each on 16 vCPUs (AMD EPYC).", "r²SCAN bands in the DFT code (10 atoms): 28 s on 16 vCPUs (AMD EPYC)."]}